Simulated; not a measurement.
{"formula": "Ti2CS", "space_group": "P6_3/mmc", "property": "the elastic constants, and the bulk, shear and Young's moduli", "method": {"name": "small strains, starting from the crystal as relaxed in BLYP", "program": "our DFT code", "run_in": "BLYP", "as_run": ["Our DFT code strained the relaxed crystal, in BLYP."], "in_general": "The cell is strained slightly along each independent direction, its atoms are relaxed, and the elastic constants are read from the stresses, in the ground state's own method and magnetic order. The moduli are Hill's means for a dense polycrystal at 0 K. They say how a perfect crystal gives at first, and nothing of when it yields or breaks. Our DFT code, VASP or ABINIT gives the forces and stresses, and our own scripts fit the constants to them. Outside our DFT code they also relax the atoms, and they correct VASP's stress for its cutoff."}, "notes": ["Our DFT code strained the relaxed crystal, in BLYP."], "structure": {"cell": {"a": 3.256, "c": 11.391}, "sites": [["Ti", "4f", "1/3", "2/3", 0.5982], ["C", "2a", 0, 0, 0], ["S", "2c", "1/3", "2/3", 0.25]], "relaxed_in": "BLYP", "starting_structure": "a measured one from the Crystallography Open Database"}, "values": {"bulk_modulus_in_GPa": 161, "shear_modulus_in_GPa": 118, "Young's_modulus_in_GPa": 284}, "notes_on_the_results": {"notes": ["Elastic constants in GPa (atoms relaxed under strains of about 2%, x along a and y in the plane of a and b): C₁₁ = 302, C₁₂ = 87.9, C₁₃ = 86.7, C₃₃ = 324, C₄₄ = 131.", "A polycrystal, by Hill's mean: bulk modulus 161 GPa, shear modulus 118 GPa, Young's modulus 284 GPa, Poisson's ratio 0.21."]}, "run_times": {"this_calculation": ["Our DFT code, BLYP relaxation in a fixed cell for the elastic constants, 4 runs (8 atoms, 2,646 k-points): from 7 s (3 steps) to 30 s (4 steps) on 16 vCPUs, summing to 85 s."]}}